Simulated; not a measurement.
{"formula": "SiO2", "space_group": "C222", "property": "relaxed structure and formation energy", "method": {"name": "r²SCAN", "program": "dft", "known_error": "On oxides and halides in our tests, it missed measured formation enthalpies by 0.07 eV per atom and volumes by 1% on average. Its competing phases and elements may have used any of our builds. Put on one zero, their energies agreed within 0.13 meV per atom in nine of ten, but about one magnetic run in fifty ended in another state."}, "notes": ["A learned potential took the relaxation's first steps, and DFT finished it. No distortion of lower symmetry was looked for, except any that an order of spins or orbitals brings, so the crystal may be unstable against one.", "The hull is built from a list of measured and predicted phases of these elements, in the same method. Most of those were relaxed by a learned potential and then loosely by DFT, which in a few left the potential's cell as it was.", "A label such as Si1 counts that element's sites, in the structure's order.", "The formation energy is relative to diamond Si and O₂ molecules.", "The gap in r²SCAN is typically 20 to 30% too narrow, by our tests."], "values": {"formation_energy_eV_per_atom": -3.008, "energy_above_hull_meV_per_atom": 13, "cohesive_energy_eV_per_atom": 6.46, "band_gap_eV": 6.55, "gap_is_direct": false, "least_direct_gap_eV": 6.56, "density_g_per_cm3": 1.91, "volume_Å3_per_atom": 17.45, "magnetic_order": "none", "dimensions_of_bonding": 3, "is_polar": false, "nearest_neighbours_Å": {"Si–O": 1.6}, "neighbours": {"Si1, Si2, Si3 and Si4": "4 O at 1.60 to 1.62 Å [SiO₄ tetrahedron]", "O1, O2, O3, O4, O5, O7, O8 and O10": "2 Si at 1.60 to 1.62 Å (144 to 169° apart)", "O6 and O9": "2 Si at 1.61 Å (142 to 143° apart)"}, "shortest_distances_of_other_pairs_Å": {"Si–Si": 3.04}, "lowest_mixture_of_other_formulas": [{"formula": "Si6O13", "space_group": "C2/m", "share_of_atoms": 0.745, "formation_energy_eV_per_atom": -2.693, "structure_is_from": "the Materials Project"}, {"formula": "Si5O8", "space_group": "P1", "share_of_atoms": 0.255, "formation_energy_eV_per_atom": -2.453, "structure_is_from": "the Materials Project"}], "energy_above_that_mixture_meV_per_atom": -376}, "measured": ["Measured on SiO2 (quartz, P3121): band gap 9.0 eV (approximate).", "Measured on SiO2 (amorphous, fused silica): band gap 9.0 eV (298 K).", "Measured on SiO2 (α-quartz, P3121): cohesive energy 6.3861 eV per atom (0 K).", "Measured on SiO2 (phase not stated): cohesive energy 433 kcal/mol.", "Measured on SiO2 (quartz, P3121): cohesive energy 1851 kJ/mol (0 K).", "Measured on SiO2 (hexagonal quartz-like): density 2.65 g/cm³.", "Measured on SiO2 (phase not stated): density 2.65 g/cm³ (crystalline).", "Measured on SiO2 (amorphous, fused quartz): density 2200 kg/m³ (298 K).", "Measured on SiO2 (alpha, P3121): formation enthalpy -910.94 kJ/mol (298 K).", "Measured on SiO2 (α-tridymite): formation enthalpy -909.06 kJ/mol (298 K).", "Measured on SiO2 (α): formation enthalpy -910.7 kJ/mol (single crystal, 298.15 K, calorimetry).", "Measured on SiO2 (P3221): optical gap 8.5 eV (the onset of absorption, not the exciton's peak, at 80 K, by optical absorption, on a single crystal).", "Measured on SiO2 (P42/mnm): optical gap 8.75 eV (single crystal, 290 K, optical absorption threshold).", "Measured: volume 17.31 Å³/atom (diffraction)."], "structure": {"cell": {"a": 16.459, "b": 20.191, "c": 5.041}, "sites": [["Si", "8l", 0.0927, 0.1204, 0.5584], ["Si", "8l", 0.0922, 0.2782, 0.5646], ["Si", "8l", 0.1857, 0.0756, 0.0547], ["Si", "8l", 0.1883, 0.3113, 0.066], ["O", "4e", 0.2106, 0, 0], ["O", "4h", 0, 0.0998, 0.5], ["O", "4h", 0, 0.2988, 0.5], ["O", "4k", 0.25, 0.25, 0.0344], ["O", "8l", 0.1037, 0.1994, 0.5276], ["O", "8l", 0.1135, 0.3008, 0.8631], ["O", "8l", 0.1136, 0.0984, 0.8575], ["O", "8l", 0.1535, 0.0836, 0.3556], ["O", "8l", 0.1536, 0.3152, 0.3643], ["O", "8l", 0.2348, 0.3796, 0.0033]], "relaxed_in": "r²SCAN", "before_relaxation": {"source": "a calculated one from the Materials Project", "space_group": "C222", "cell": {"a": 16.462, "b": 20.216, "c": 5.056}, "sites": [["Si", "8l", 0.0931, 0.1203, 0.556], ["Si", "8l", 0.0926, 0.2777, 0.5625], ["Si", "8l", 0.1861, 0.0754, 0.0523], ["Si", "8l", 0.1882, 0.3113, 0.0637], ["O", "4e", 0.2118, 0, 0], ["O", "4h", 0, 0.1008, 0.5], ["O", "4h", 0, 0.297, 0.5], ["O", "4k", 0.25, 0.25, 0.0345], ["O", "8l", 0.1054, 0.1991, 0.5278], ["O", "8l", 0.1141, 0.3009, 0.8591], ["O", "8l", 0.1145, 0.0974, 0.8527], ["O", "8l", 0.1529, 0.0835, 0.3509], ["O", "8l", 0.1527, 0.315, 0.3601], ["O", "8l", 0.2348, 0.3794, 0.0024]]}}, "notes_on_the_results": {"notes": ["Through its 4 O, each Si shares corners with 4 Si (Si–O–Si 142 to 169°).", "The crystal lies 13 meV per atom above another structure of this formula, a measured one (COD 9005017) in space group P3_221. That structure has a formation energy of −3.021 eV per atom and 12.6 Å³ per atom, and is listed with 9 atoms in its primitive cell. On its own mesh of k-points, that structure's gap is 6.6 eV in r²SCAN.", "No moments survive from a start with parallel spins.", "The band gap is indirect, from the zone-boundary point k = (0, 1, 0) to Γ. The least direct gap lies at Γ. Here k is in the reciprocal axes of the conventional cell."]}, "run_times": {"relaxation_and_ground_state": ["The learned potential PET-MAD, first guess at the structure, which DFT may not use (48 atoms): 18 s on 4 vCPUs (Intel Xeon).", "r²SCAN single point, 2 runs (48 atoms): 23 s (12 k-points, spin-polarised) and 26 s (48 k-points) on 16 vCPUs (AMD EPYC).", "r²SCAN relaxation (48 atoms, 12 k-points, 5 steps): 22 s on 16 vCPUs (AMD EPYC).", "r²SCAN single point with band energies, 2 runs (48 atoms, 12 k-points): 24 s (bands at 15 k-points) and 54 s (bands at 42 k-points) on 16 vCPUs (AMD EPYC).", "Together these used 41 vCPU-minutes."]}}